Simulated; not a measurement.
{"formula": "Mg7NiSi4O16", "space_group": "P-1", "property": "relaxed structure and formation energy", "method": {"name": "r²SCAN+U (U = 2.4 eV on Ni)", "program": "dft", "known_error": "On oxides and halides with a U in our tests, it missed measured formation enthalpies by 0.03 eV per atom and volumes by 1% on average. Its competing phases and elements may have used any of our builds. Put on one zero, their energies agreed within 0.13 meV per atom in nine of ten, but about one magnetic run in fifty ended in another state."}, "notes": ["A learned potential took the relaxation's first steps, and DFT finished it. No distortion of lower symmetry was looked for, except any that an order of spins or orbitals brings, so the crystal may be unstable against one.", "The hull is built from a list of measured and predicted phases of these elements, in the same method. Most of those were relaxed by a learned potential and then loosely by DFT, which in a few left the potential's cell as it was.", "The energies of the metals with a U, and of O₂, F₂ and Cl₂, each have a shift that is fitted to measured formation enthalpies.", "A label such as Mg1 counts that element's sites, in the structure's order.", "The formation energy is relative to hcp Mg, Ni's fitted energy, diamond Si and O₂'s fitted energy.", "Our list of phases has no other structure of this formula, so none was compared.", "In our tests on oxides of divalent Mn or Ni, the gap in r²SCAN with a U was mostly too narrow, by up to 1.8 eV.", "r²SCAN+U can choose the wrong magnetic order, or give one to a crystal that really has none."], "caution": "Some of these results are doubtful; see the notes after them.", "values": {"formation_energy_eV_per_atom": -3.029, "energy_above_hull_meV_per_atom": 0, "band_gap_eV": 4.3, "gap_is_direct": false, "least_direct_gap_eV": 4.84, "density_g_per_cm3": 3.44, "volume_Å3_per_atom": 10.31, "magnetic_order": "ferromagnetic", "kind_of_order_is_decided_in_this_method": false, "net_moment_μB_per_formula_unit": 2.0, "dimensions_of_bonding": 3, "is_polar": false, "nearest_neighbours_Å": {"Si–O": 1.62, "Mg–O": 2.04, "Ni–O": 2.07}, "neighbours": {"Mg1, Mg2 and Mg3": "6 O at 2.07 to 2.13 Å [MgO₆ octahedron, angles 75 to 105°]", "Mg4 and Mg5": "6 O at 2.04 to 2.21 Å [MgO₆ octahedron, angles 72 to 110°]", "Ni": "6 O (2 at 2.07, 2 at 2.09 and 2 at 2.13 Å) [NiO₆ octahedron, angles 76 to 104°]", "Si1 and Si2": "4 O at 1.62 to 1.66 Å [SiO₄ tetrahedron, angles 102 to 116°]", "O1, O3 and O5": "1 Si at 1.62 to 1.66 Å, 2 Mg at 2.04 to 2.20 Å and 1 Ni at 2.07 to 2.13 Å", "O2, O4, O6, O7 and O8": "1 Si at 1.62 to 1.66 Å and 3 Mg at 2.05 to 2.21 Å"}, "shortest_distances_of_other_pairs_Å": {"Ni–Si": 2.68, "Mg–Si": 2.69, "Mg–Mg": 2.98, "Mg–Ni": 2.98, "Si–Si": 3.59}, "lowest_mixture_of_other_formulas": [{"formula": "Mg2SiO4", "space_group": "Pnma", "share_of_atoms": 0.75, "formation_energy_eV_per_atom": -3.164, "structure_is_from": "the Materials Project"}, {"formula": "MgNiSiO4", "space_group": "Pnma", "share_of_atoms": 0.25, "formation_energy_eV_per_atom": -2.621, "structure_is_from": "OQMD"}], "energy_above_that_mixture_meV_per_atom": 0}, "structure": {"cell": {"a": 4.75, "b": 5.962, "c": 10.192, "alpha": 89.88, "beta": 89.9, "gamma": 90.03}, "sites": [["Mg", "1a", 0, 0, 0], ["Mg", "1c", 0, 0.5, 0], ["Mg", "1f", 0.5, 0, 0.5], ["Mg", "2i", 0.0095, 0.7509, 0.7236], ["Mg", "2i", 0.4904, 0.7487, 0.2235], ["Ni", "1h", 0.5, 0.5, 0.5], ["Si", "2i", 0.0746, 0.2513, 0.5936], ["Si", "2i", 0.4256, 0.2497, 0.0937], ["O", "2i", 0.2202, 0.2504, 0.4458], ["O", "2i", 0.2236, 0.0334, 0.6626], ["O", "2i", 0.2236, 0.4686, 0.6634], ["O", "2i", 0.2344, 0.7502, 0.9084], ["O", "2i", 0.266, 0.7512, 0.4073], ["O", "2i", 0.2754, 0.4671, 0.1627], ["O", "2i", 0.2758, 0.0318, 0.1629], ["O", "2i", 0.2784, 0.2502, 0.9464]], "relaxed_in": "r²SCAN+U (U = 2.4 eV on Ni)", "before_relaxation": {"source": "a guess, made by putting other elements into another crystal's structure, and relaxing or resizing it with learned potentials", "space_group": "P-1", "cell": {"a": 4.741, "b": 5.962, "c": 10.207, "alpha": 89.97, "beta": 89.95, "gamma": 89.96}, "sites": [["Mg", "1a", 0, 0, 0], ["Mg", "1c", 0, 0.5, 0], ["Mg", "1f", 0.5, 0, 0.5], ["Mg", "2i", 0.0078, 0.7519, 0.7237], ["Mg", "2i", 0.4924, 0.7484, 0.2235], ["Ni", "1h", 0.5, 0.5, 0.5], ["Si", "2i", 0.0735, 0.2527, 0.5938], ["Si", "2i", 0.4267, 0.2497, 0.094], ["O", "2i", 0.2193, 0.2512, 0.4462], ["O", "2i", 0.2216, 0.034, 0.6626], ["O", "2i", 0.2223, 0.4696, 0.6641], ["O", "2i", 0.2326, 0.7504, 0.9082], ["O", "2i", 0.2683, 0.7507, 0.4071], ["O", "2i", 0.2765, 0.4675, 0.1628], ["O", "2i", 0.2773, 0.0318, 0.1634], ["O", "2i", 0.2788, 0.2496, 0.9468]]}}, "notes_on_the_results": {"notes": ["Another state ties with parallel spins, which are shown by convention.", "The lowest orders that were compared lie within 1 meV per magnetic atom of each other, so in this method the crystal would order only below about 10 K, if at all, unless other pairs of spins couple more strongly.", "Through its 6 O, each Mg shares edges with 1 to 4 Mg, 0 to 2 Ni and 1 to 2 Si, and corners with 4 to 8 Mg (Mg–O–Mg 117 to 129°), 0 to 2 Ni and 2 to 4 Si. Through its 6 O, Ni shares edges with 4 Mg and 2 Si, and corners with 4 Mg and 2 Si. Through its 4 O, Si1 shares edges with 2 Mg and 1 Ni, and corners with 5 Mg and 1 Ni. Through its 4 O, Si2 shares edges with 3 Mg, and corners with 6 Mg.", "The relaxed crystal is itself among the listed phases, one built by analogy with a form of Mg₇FeSi₄O₁₆.", "The magnetic order is undecided, since the lowest states are too close to rank with confidence.", "The gap depends on the order: in r²SCAN+U and on the same k-points, another state, with opposed spins and no net moment, has a gap that is 0.09 eV wider.", "Occupations of the d shells' natural orbitals, out of 1 for each spin, with U = 2.4 eV on Ni: Ni, majority 1.00 × 5 and minority 1.00 × 2, 0.99, 0.15, 0.13.", "The band gap runs from the top of the valence bands at Γ in the majority spin to the bottom of the conduction bands at the zone-boundary point k = (0.5, 0, 0.5) in the other. The least direct gap within one spin lies at Γ. Here k is in the reciprocal axes of the conventional cell."]}, "run_times": {"relaxation_and_ground_state": ["The learned potential PET-OMat, first guess at the structure, which DFT may not use (28 atoms): 19 s on 4 vCPUs (AMD EPYC).", "r²SCAN+U single point, 16 runs (spin-polarised): from 6 s (56 atoms, 12 k-points, light settings) to 43 s (56 atoms, 64 k-points) on 16 vCPUs (AMD EPYC), summing to 3.5 min.", "r²SCAN+U single point (28 atoms, 24 k-points, light settings): 11 s on 4 vCPUs (AMD EPYC).", "r²SCAN+U relaxation (28 atoms, 32 k-points, spin-polarised, 5 steps): 27 s on 16 vCPUs (AMD EPYC).", "r²SCAN+U single point with band energies, 2 runs (28 atoms, 128 k-points, spin-polarised): 29 s (bands at 29 k-points) and 55 s (bands at 139 k-points) on 16 vCPUs (AMD EPYC).", "Together these used 87 vCPU-minutes."]}}